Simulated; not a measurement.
{"formula": "KHfCl14", "space_group": "P1", "property": "relaxed structure and formation energy", "method": {"name": "r²SCAN+rVV10", "program": "dft", "known_error": "On crystals of molecules or chains in our tests, it missed measured formation enthalpies by 0.07 eV per atom and volumes by 3% on average. Its competing phases and elements may have used any of our builds. Put on one zero, their energies agreed within 0.13 meV per atom in nine of ten, but about one magnetic run in fifty ended in another state."}, "notes": ["DFT took every step of the relaxation. No distortion of lower symmetry was looked for, except any that an order of spins or orbitals brings, so the crystal may be unstable against one.", "The values with spin–orbit coupling rest on a further run, with no atom moved and the spins started along c. All the others leave it out.", "The hull is built from a list of measured and predicted phases of these elements, in the same method. Most of those were relaxed by a learned potential and then loosely by DFT, which in a few left the potential's cell as it was.", "In our tests the cohesive energies of 22 transition metals missed by 0.4 eV per atom on average, and a compound carries its elements' errors in proportion.", "A label such as Cl1 counts that element's sites, in the structure's order.", "The formation energy is relative to bcc K, hcp Hf and Cl₂ molecules.", "Our list of phases has no other structure of this formula, so none was compared.", "DFT overbinds the Cl₃⁻ ion. In our test of the free ion, Cl⁻ and Cl₂ bind by 1.07 eV in CCSD(T), but by 1.50 in r²SCAN and 1.29 in HSE06. So a crystal that holds it can seem more stable than it is, by about that difference for each ion. In our tests on three salts of Br₃⁻ and I₃⁻, which are measured from the solid halogens, r²SCAN and HSE06 differed by under 0.1 eV, against 0.6 to 0.7 for those of F₃⁻.", "r²SCAN+rVV10 can choose the wrong magnetic order, or give one to a crystal that really has none."], "caution": "Some of these results are doubtful; see the notes after them.", "values": {"formation_energy_eV_per_atom": -1.002, "energy_above_hull_meV_per_atom": 107, "cohesive_energy_eV_per_atom": 2.63, "band_gap_eV": 0.52, "gap_is_direct": true, "least_direct_gap_eV": 0.52, "density_g_per_cm3": 2.5, "volume_Å3_per_atom": 29.6, "magnetic_order": "ferromagnetic", "kind_of_order_is_decided_in_this_method": false, "net_moment_μB_per_formula_unit": 1.0, "formation_energy_with_spin_orbit_eV_per_atom": -1.002, "band_gap_with_spin_orbit_eV": 0.51, "dimensions_of_bonding": 1, "is_polar": true, "nearest_neighbours_Å": {"Cl–Cl": 2.01, "Hf–Cl": 2.36, "K–Cl": 3.17}, "neighbours": {"K": "10 Cl at 3.17 to 3.74 Å", "Hf": "6 Cl (5 at 2.36 to 2.45 and 1 at 2.76 Å) [HfCl₆ octahedron, uneven bonds, angles 67 to 104°]", "Cl1 and Cl6": "1 Cl at 2.06 to 2.28 Å and 1 K at 3.19 Å", "Cl2, Cl5 and Cl12": "1 Hf at 2.39 to 2.42 Å and 1 K at 3.17 to 3.25 Å", "Cl3": "1 Cl at 2.03 Å and 1 Hf at 2.76 Å (Cl–Cl–Hf 115°)", "Cl4, Cl8, Cl10 and Cl13": "1 Cl at 2.01 to 2.12 Å", "Cl7": "2 Cl at 2.06 and 2.78 Å (171° apart) and 1 K at 3.37 Å", "Cl9": "1 Hf at 2.45 Å, 1 Cl at 2.78 Å (Hf–Cl–Cl 108°) and 1 K at 3.35 Å", "Cl11": "1 Hf at 2.36 Å and 2 K at 3.27 and 3.74 Å", "Cl14": "2 Cl at 2.12 and 2.28 Å (158° apart) and 1 K at 3.66 Å"}, "shortest_distances_of_other_pairs_Å": {"K–Hf": 3.86}, "lowest_mixture_of_other_formulas": [{"formula": "Cl2", "space_group": "Cmce", "share_of_atoms": 0.562, "formation_energy_eV_per_atom": -0.207, "structure_is_from": "the Materials Project"}, {"formula": "K2HfCl6", "space_group": "P2_1/c", "share_of_atoms": 0.281, "formation_energy_eV_per_atom": -2.324, "structure_is_from": "Alexandria"}, {"formula": "HfCl4", "space_group": "P2/c", "share_of_atoms": 0.156, "formation_energy_eV_per_atom": -2.168, "structure_is_from": "the Materials Project"}], "energy_above_that_mixture_meV_per_atom": 107, "lower_form_from_a_second_start": {"space_group": "P1", "cell": {"a": 6.959, "b": 7.279, "c": 11.554, "alpha": 97.82, "beta": 101.9, "gamma": 124.23}, "sites": [["K", "1a", 0, 0, 0], ["Hf", "1a", 0.533, 1.1826, 0.845], ["Cl", "1a", 0.1214, 0.6358, 0.2237], ["Cl", "1a", -0.0391, 0.5209, 0.9487], ["Cl", "1a", 0.0187, 0.469, 0.6445], ["Cl", "1a", 0.2277, 0.7224, 0.4106], ["Cl", "1a", 0.0848, -0.1378, 0.7311], ["Cl", "1a", 0.6601, 0.4132, 0.3604], ["Cl", "1a", 0.6069, 0.6938, 0.1291], ["Cl", "1a", 0.2915, 0.2291, 0.3214], ["Cl", "1a", 0.3816, 0.4119, 0.8864], ["Cl", "1a", 0.5444, 0.3063, 0.648], ["Cl", "1a", 0.515, 0.0833, 0.0327], ["Cl", "1a", 0.6273, 0.934, 0.7595], ["Cl", "1a", 0.999, 0.1889, 0.5715], ["Cl", "1a", 0.7633, 0.9313, 0.3006]]}}, "structure": {"cell": {"a": 6.906, "b": 7.599, "c": 10.943, "alpha": 103.46, "beta": 106.79, "gamma": 111.41}, "sites": [["K", "1a", 0, 0, 0], ["Hf", "1a", 0.3498, 0.8123, 0.8291], ["Cl", "1a", 0.1576, 0.8023, 0.2122], ["Cl", "1a", 0.0116, 0.5919, 0.8471], ["Cl", "1a", 0.0111, 0.5193, 0.5786], ["Cl", "1a", 0.0794, 0.5411, 0.4129], ["Cl", "1a", 0.1843, 0.0226, 0.7675], ["Cl", "1a", 0.404, 0.4045, 0.2525], ["Cl", "1a", 0.4138, 0.4707, 0.0818], ["Cl", "1a", 0.4002, 0.3408, 0.5077], ["Cl", "1a", 0.502, 0.5755, 0.869], ["Cl", "1a", 0.4964, 0.1479, 0.5743], ["Cl", "1a", 0.5814, 0.0507, 0.0581], ["Cl", "1a", 0.595, 0.8931, 0.7102], ["Cl", "1a", 0.78, -0.0027, 0.4182], ["Cl", "1a", 0.9013, 0.8646, 0.2842]], "relaxed_in": "r²SCAN+rVV10", "before_relaxation": {"source": "a calculated one from the Alexandria database", "space_group": "P1", "cell": {"a": 7.916, "b": 8.86, "c": 10.897, "alpha": 105.45, "beta": 99.14, "gamma": 113.87}, "sites": [["K", "1a", 0, 0, 0], ["Hf", "1a", 0.4375, 0.8843, 0.8883], ["Cl", "1a", 0.1112, 0.8841, 0.2463], ["Cl", "1a", 0.1321, 0.6881, 0.9114], ["Cl", "1a", 0.1736, 0.5962, 0.6485], ["Cl", "1a", 0.2584, 0.5571, 0.4787], ["Cl", "1a", 0.2883, 0.0521, 0.8245], ["Cl", "1a", 0.3446, 0.4022, 0.2325], ["Cl", "1a", 0.437, 0.5276, 0.1037], ["Cl", "1a", 0.4926, 0.3499, 0.554], ["Cl", "1a", 0.5635, 0.6782, 0.9199], ["Cl", "1a", 0.5815, 0.1967, 0.6209], ["Cl", "1a", 0.6238, 0.0942, 0.1031], ["Cl", "1a", 0.6592, 0.9631, 0.7596], ["Cl", "1a", 0.8263, 0.1091, 0.4831], ["Cl", "1a", 0.905, 0.9405, 0.3451]]}}, "notes_on_the_results": {"notes": ["A second start reached a lower form with another magnetic state, so the kind of order isn't decided.", "The crystal's relaxation moved far from the starting structure.", "The strongest bonds, judged by their lengths, form chains and separate Cl₂ groups, and the shortest contact between those is Cl–Cl at 2.78 Å. That joins two of one kind of part, and not parts of different kinds.", "Started from a learned potential's guess instead, DFT relaxes the crystal into another form, with space group P1 and 28.12 Å³ per atom, which is 30 meV per atom lower, and which the energy above the hull doesn't count. That form is antiferromagnetic, with moments of up to 0.34 μB within atomic spheres.", "Neighbours in that form: K has 9 Cl at 3.15 to 3.83 Å [3 more Cl at 4.06 to 4.12 Å]. Hf has 6 Cl at 2.38 to 2.56 Å [HfCl₆ octahedron, angles 83 to 97°]. Cl1, Cl4, Cl6, Cl13 and Cl14 have 1 Cl at 2.01 to 2.04 Å. Cl2 and Cl12 have 1 Hf at 2.41 to 2.42 Å and 1 K at 3.15 to 3.30 Å. Cl3 has 2 Cl at 2.01 and 2.64 Å (174° apart). Cl5 has 1 Hf at 2.49 Å, 1 Cl at 2.64 Å (Hf–Cl–Cl 110°) and 1 K at 3.40 Å. Cl7 has 2 Cl at 2.04 and 2.75 Å (172° apart) and 1 K at 3.23 Å. Cl8 has 1 Cl at 2.02 Å and 1 K at 3.48 Å. Cl9 has 1 Hf at 2.47 Å, 1 Cl at 2.75 Å (Hf–Cl–Cl 112°) and 2 K at 3.36 and 3.74 Å. Cl10 has 1 Hf at 2.56 Å. Cl11 has 1 Hf at 2.38 Å and 2 K at 3.21 and 3.83 Å.", "In that form the strongest bonds, judged by their lengths, form layers and separate Cl₂ groups, and the shortest contact between those is Cl–Cl at 2.64 Å.", "The other values and the later notes are of the crystal, and not of that form.", "The magnetic order is undecided, since the lowest states are too close to rank with confidence.", "The band gap is direct, at a point near k = (0.03, 0.36, −0.6). Both edges of the gap belong to the minority spin. The valence bands are as high at the zone-boundary point k = (−0.5, 0.5, 0.5), to within 0.01 eV. The conduction bands are as low at the zone-boundary point k = (0, 0.5, 0), to within 0.01 eV. Here k is in the reciprocal axes of the conventional cell.", "Where a spin is spread over several atoms, as here, the gap in r²SCAN+rVV10 was typically about half of HSE06's in our tests."]}, "run_times": {"relaxation_and_ground_state": ["The learned potential PET-MAD, first guess at the structure, which DFT may not use (16 atoms): 14 s on 4 vCPUs (AMD EPYC).", "r²SCAN+rVV10 single point, 63 runs: from 10 s (16 atoms, 36 k-points, light settings) to 96 s (32 atoms, 32 k-points, spin-polarised, light settings) on 16 vCPUs (Intel Xeon), summing to 42 min.", "r²SCAN+rVV10 relaxation, 10 runs (spin-polarised): from 28 s (16 atoms, 24 k-points, 2 steps) to 10 min (32 atoms, 112 k-points, 7 steps) on 16 vCPUs (Intel Xeon), summing to 30 min.", "r²SCAN+rVV10 single point (32 atoms, 32 k-points, spin-polarised, light settings): 88 s on 16 vCPUs (Intel Xeon).", "r²SCAN+rVV10 single point with band energies, 3 runs (16 atoms, spin-polarised): from 30 s (36 k-points, bands at 20 k-points) to 95 s (100 k-points, bands at 107 k-points) on 16 vCPUs (Intel Xeon), summing to 3.1 min.", "r²SCAN+rVV10+SOC single point with band energies (16 atoms, 36 k-points, bands at 20 k-points): 1.7 min on 16 vCPUs (Intel Xeon).", "Together these used 21 vCPU-hours."]}}